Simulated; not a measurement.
{"material": "amorphous SiO₂/largely crystalline HfO₂ with an oxide layer of 50% Li and 50% Ta", "family": "dipole layers between amorphous silica and largely crystalline hafnia", "design": {"dopant": "Li", "codopant": "Ta", "share": 50}, "added_cations_1e14_per_cm2": {"Li": 3.63, "Ta": 3.63}, "method": "Learned potentials made this structure. NEP89 quenched the two films, and PET-MAD relaxed them, and then, with every mass set to 25 u, melted the middle of the stack at 5000 K, held it at 3200 K for 4.5 ps, cooled it to 1400 K in 9 ps and then to 100 K, and relaxed it. r²SCAN at 500 eV (PAW, Γ point, dipole correction) then relaxed it for up to 12 steps, towards 0.12 eV/Å. Atoms tagged 0 stayed where the potentials put them, and those tagged 2 moved as one body. The undoped stacks' and crystalline oxides' values were calculated beforehand in the DFT code, with the same PAW files. A threshold shift is the vacuum step of a blank, which is the same stack with a layer of HfO₂, less this stack's.", "check_against_measurements": "This method missed its check: for six elements, differences between mean shifts were 0.32 V off, where 0.25 was allowed and predicting no change gives 0.44. That supports a large change's direction, and not its size. The other quantities are unchecked. No measured shift was compared for Li.", "limits": "There is no silicon channel, gate metal or fixed charge, and the layer was put at the interface by hand. The potentials have no explicit long-range electrostatics. PET-MAD's energies favour large dipoles more than r²SCAN's do, so it probably exaggerates differences between layers. The slab's free faces can set its gap. The melt's height is fixed by an assumed volume for each oxide, which the added thickness mostly repeats.", "note": "This is one small glass. Its step scatters from glass to glass by 0.6 to 1.2 V, depending on the layer, so only the mean of many is a prediction. A state's shares are as the DFT code divides it among the atoms, and another division would give other shares.", "zero_of_the_shifts": "The blank only adds HfO₂ to HfO₂, which should shift nothing, yet its vacuum step lies 0.26 ± 0.05 V from that of the stack with no layer, for an unknown cause. So the zero of these shifts is unsure by about that much, and those from the blank were mostly more negative than the measured ones.", "threshold_shift_of_all_cells_V": {"mean": -0.584, "standard_error": 0.069, "cells": 128, "mean_from_the_stack_with_no_layer": -0.319}, "r2SCAN": {"vacuum_step_hafnia_less_silica_eV": -0.904, "slab_gap_eV": 4.189, "highest_filled_state_shares": {"Si": 0.0, "O": 0.94, "Hf": 0.04, "Ta": 0.01, "Li": 0.01}, "lowest_empty_state_shares": {"Si": 0.01, "O": 0.4, "Hf": 0.42, "Ta": 0.17, "Li": 0.0}, "threshold_shift_V": -0.604, "largest_force_left_eV_per_angstrom": 0.107, "dopants": {"Li": {"effective_coordination_number": 3.23, "oxygen_bond_angstrom": 1.977, "share_of_its_oxygens_on_Si": 0.57, "share_of_its_oxygens_on_Hf": 0.79}, "Ta": {"effective_coordination_number": 4.55, "oxygen_bond_angstrom": 1.913, "share_of_its_oxygens_on_Si": 0.41, "share_of_its_oxygens_on_Hf": 0.59}}, "Si_O_Si_bridges": 37, "oxygens_on_one_Si": 22, "O_O_bonds": 0}, "structure_from_the_learned_potentials": {"cell_angstrom": [10.5, 10.5, 29.0], "elements": "Si O O O O O O Si O Si O O Si O Si Si O O O O O O O Si O Si Si Si O Si O O Si O Si O O O Si Si O O O O O O Si Si O O O O O O Si Si O O O O O Si Si O O O O Si O Si O Si O Hf Hf O Hf Hf Hf O O Hf Hf O O Hf Hf O Hf O O O O O O O Hf O Hf Hf O O O Hf O O O O O O Hf O O Hf O O O Hf O O O Hf O O O Hf O Hf O O O O O O O Hf Hf O Hf Hf O O O O Ta Li Ta O O Ta O O Li O O Ta O Li O O O Li O O", "tags": "00010101010100010110011010101001110000010110100111100011001011001011111012222121222122121121212221111221221122111111122222211221112121211221211111111111111111111111", "positions_angstrom": [[4.192, 7.309, 6.434], [10.113, 2.678, 7.11], [5.676, 0.878, 5.312], [3.171, 4.458, 13.001], [7.445, 2.252, 6.818], [4.966, 3.635, 11.165], [2.158, 2.069, 6.589], [5.665, 0.046, 13.849], [2.629, 6.923, 6.207], [9.798, 1.476, 11.596], [1.363, 6.406, 8.535], [3.83, 7.834, 12.713], [7.486, 5.762, 8.769], [6.693, 7.176, 8.655], [5.198, 10.013, 6.131], [8.046, 0.376, 9.897], [8.448, 8.192, 6.568], [7.503, 5.37, 10.341], [2.381, 4.943, 10.679], [10.499, 6.681, 6.167], [5.989, 3.708, 5.444], [2.759, 2.465, 11.154], [2.18, 7.64, 10.588], [3.377, 1.341, 7.384], [1.018, 9.698, 12.226], [1.363, 6.176, 6.907], [1.245, 2.175, 15.915], [5.959, 2.256, 6.194], [5.523, 9.726, 12.423], [1.162, 3.162, 7.27], [6.44, 9.789, 7.152], [8.702, 6.38, 12.5], [2.528, 6.274, 9.779], [8.994, 0.11, 11.183], [8.837, 1.728, 7.415], [5.156, 6.067, 6.075], [8.263, 9.516, 8.971], [6.666, 4.734, 7.814], [5.213, 7.354, 9.272], [7.134, 6.337, 17.845], [4.788, 8.552, 5.528], [1.606, 3.025, 14.547], [4.232, 6.159, 9.804], [4.737, 2.256, 7.294], [6.618, 0.974, 10.414], [1.644, 3.34, 8.826], [6.424, 5.077, 6.22], [5.215, 8.202, 11.998], [10.298, 1.349, 13.141], [2.17, 5.404, 15.34], [7.437, 7.042, 16.44], [8.926, 6.031, 8.085], [8.643, 1.626, 9.022], [3.774, 10.405, 6.8], [2.802, 4.136, 14.535], [7.323, 5.762, 11.945], [4.245, 7.67, 8.032], [7.83, 5.786, 5.72], [5.148, 8.541, 10.371], [1.404, 4.589, 6.584], [6.943, 4.675, 17.843], [9.751, 6.943, 13.551], [8.938, 6.659, 6.575], [8.978, 0.225, 6.803], [8.679, 2.649, 11.644], [2.813, 1.052, 8.882], [0.683, 6.835, 12.785], [1.894, 2.082, 9.856], [0.49, 1.595, 10.474], [3.412, 3.931, 11.487], [6.258, 6.993, 12.112], [8.029, 9.513, 7.36], [7.068, 1.576, 19.06], [9.88, 1.452, 23.261], [4.632, 9.286, 22.16], [1.134, 7.847, 23.685], [6.381, 1.45, 23.262], [2.8, 3.408, 18.885], [9.88, 6.702, 23.26], [7.316, 9.931, 17.423], [2.882, 8.169, 21.868], [8.13, 9.288, 22.163], [2.882, 6.698, 23.257], [5.836, 6.983, 18.608], [1.128, 5.406, 23.627], [1.131, 4.035, 22.158], [8.049, 8.86, 15.842], [8.126, 5.408, 23.634], [0.029, 1.187, 19.75], [9.256, 0.019, 15.633], [8.132, 2.601, 23.687], [8.129, 4.161, 20.116], [6.382, 2.921, 21.872], [3.086, 10.286, 17.452], [8.132, 7.85, 23.688], [4.63, 7.847, 23.686], [8.13, 4.038, 22.162], [9.764, 0.02, 18.368], [6.625, 2.67, 11.836], [6.404, 3.405, 19.384], [8.127, 9.107, 20.04], [2.881, 2.918, 21.866], [4.629, 2.598, 23.686], [8.708, 1.463, 17.098], [8.126, 0.159, 23.636], [9.869, 0.199, 21.676], [4.164, 3.395, 15.102], [3.198, 7.957, 19.074], [1.134, 2.597, 23.685], [2.877, 0.194, 21.675], [2.866, 9.888, 19.37], [6.087, 1.531, 13.343], [4.802, 9.804, 19.959], [0.2, 10.193, 14.195], [4.528, 8.298, 16.169], [0.928, 9.476, 20.0], [8.407, 6.604, 18.887], [1.132, 9.285, 22.159], [9.88, 8.173, 21.872], [6.376, 0.198, 21.676], [1.128, 0.156, 23.629], [4.631, 4.036, 22.159], [2.878, 5.444, 21.674], [4.837, 2.942, 17.836], [1.102, 3.993, 20.007], [6.381, 6.699, 23.261], [6.375, 5.447, 21.674], [6.636, 10.18, 19.286], [9.619, 2.556, 18.638], [1.953, 1.422, 19.44], [4.632, 0.156, 23.631], [6.957, 4.448, 12.757], [6.382, 8.172, 21.872], [4.578, 3.757, 20.094], [9.869, 5.448, 21.675], [3.976, 6.843, 17.58], [9.923, 5.025, 19.399], [9.881, 2.923, 21.872], [2.881, 1.449, 23.259], [9.834, 8.352, 18.964], [4.631, 5.405, 23.63], [6.747, 9.683, 14.649], [2.148, 7.649, 16.702], [0.391, 6.802, 19.558], [3.141, 9.412, 15.795], [6.593, 6.874, 20.344], [5.573, 3.704, 16.33], [1.831, 8.79, 14.403], [9.979, 6.059, 14.886], [1.94, 8.149, 12.409], [5.087, 5.498, 16.388], [4.23, 0.01, 14.629], [9.967, 2.988, 14.138], [10.002, 7.947, 16.978], [10.136, 2.402, 15.998], [0.729, 6.402, 16.31], [9.416, 8.453, 14.082], [5.075, 0.013, 10.504], [2.948, 5.295, 18.348], [0.1, 5.152, 17.476], [1.506, 0.592, 15.491], [2.298, 6.482, 19.944], [2.09, 2.756, 17.134], [7.161, 2.571, 16.236]]}, "structure_after_r2SCAN": {"cell_angstrom": [10.5, 10.5, 29.0], "elements": "Si O O O O O O Si O Si O O Si O Si Si O O O O O O O Si O Si Si Si O Si O O Si O Si O O O Si Si O O O O O O Si Si O O O O O O Si Si O O O O O Si Si O O O O Si O Si O Si O Hf Hf O Hf Hf Hf O O Hf Hf O O Hf Hf O Hf O O O O O O O Hf O Hf Hf O O O Hf O O O O O O Hf O O Hf O O O Hf O O O Hf O O O Hf O Hf O O O O O O O Hf Hf O Hf Hf O O O O Ta Li Ta O O Ta O O Li O O Ta O Li O O O Li O O", "tags": "00010101010100010110011010101001110000010110100111100011001011001011111012222121222122121121212221111221221122111111122222211221112121211221211111111111111111111111", "positions_angstrom": [[4.192, 7.309, 6.434], [10.113, 2.678, 7.11], [5.676, 0.878, 5.312], [3.482, 4.449, 12.928], [7.445, 2.252, 6.818], [5.087, 3.577, 11.011], [2.158, 2.069, 6.589], [5.91, 0.02, 13.819], [2.629, 6.923, 6.207], [9.891, 1.436, 11.629], [1.363, 6.406, 8.535], [4.031, 7.791, 12.724], [7.486, 5.762, 8.769], [6.693, 7.176, 8.655], [5.198, 10.013, 6.131], [8.108, 0.364, 9.914], [8.448, 8.192, 6.568], [7.612, 5.361, 10.337], [2.452, 4.935, 10.673], [10.499, 6.681, 6.167], [5.989, 3.708, 5.444], [2.83, 2.478, 11.133], [2.346, 7.66, 10.54], [3.377, 1.341, 7.384], [1.37, 9.746, 12.251], [1.363, 6.176, 6.907], [1.735, 2.098, 15.892], [5.959, 2.256, 6.194], [5.788, 9.675, 12.409], [1.162, 3.162, 7.27], [6.44, 9.789, 7.152], [8.85, 6.278, 12.593], [2.575, 6.26, 9.756], [9.092, 0.079, 11.174], [8.837, 1.728, 7.415], [5.156, 6.067, 6.075], [8.263, 9.516, 8.971], [6.666, 4.734, 7.814], [5.213, 7.354, 9.272], [7.681, 6.279, 17.776], [4.788, 8.552, 5.528], [2.069, 2.942, 14.512], [4.288, 6.109, 9.759], [4.737, 2.256, 7.294], [6.69, 0.949, 10.449], [1.644, 3.34, 8.826], [6.424, 5.077, 6.22], [5.398, 8.176, 11.992], [10.463, 1.298, 13.146], [2.613, 5.366, 15.273], [7.946, 7.012, 16.375], [8.926, 6.031, 8.085], [8.643, 1.626, 9.022], [3.774, 10.405, 6.8], [3.233, 4.095, 14.478], [7.477, 5.732, 11.952], [4.245, 7.67, 8.032], [7.83, 5.786, 5.72], [5.192, 8.526, 10.38], [1.404, 4.589, 6.584], [7.508, 4.618, 17.749], [9.984, 6.894, 13.531], [8.938, 6.659, 6.575], [8.978, 0.225, 6.803], [8.77, 2.604, 11.661], [2.813, 1.052, 8.882], [0.83, 6.84, 12.626], [1.932, 2.09, 9.858], [0.551, 1.576, 10.483], [3.557, 3.92, 11.403], [6.465, 7.002, 12.071], [8.029, 9.513, 7.36], [7.662, 1.542, 18.979], [10.484, 1.378, 23.211], [5.236, 9.211, 22.11], [1.737, 7.772, 23.635], [6.985, 1.376, 23.212], [3.391, 3.333, 18.821], [10.484, 6.627, 23.21], [7.742, 9.854, 17.428], [3.486, 8.095, 21.818], [8.734, 9.214, 22.113], [3.485, 6.624, 23.207], [6.378, 6.888, 18.558], [1.731, 5.332, 23.577], [1.735, 3.961, 22.109], [8.349, 8.88, 15.779], [8.73, 5.334, 23.584], [0.614, 1.12, 19.707], [9.634, -0.035, 15.654], [8.736, 2.526, 23.637], [8.701, 4.11, 20.059], [6.985, 2.847, 21.822], [3.488, 10.173, 17.391], [8.736, 7.776, 23.638], [5.234, 7.773, 23.636], [8.733, 3.964, 22.112], [10.276, -0.029, 18.349], [6.733, 2.663, 11.805], [6.991, 3.372, 19.297], [8.7, 9.038, 20.004], [3.485, 2.844, 21.816], [5.233, 2.523, 23.636], [9.201, 1.44, 17.116], [8.73, 0.085, 23.586], [10.473, 0.125, 21.626], [4.624, 3.401, 15.021], [3.771, 7.881, 19.03], [1.737, 2.523, 23.635], [3.48, 0.12, 21.625], [3.431, 9.802, 19.321], [6.242, 1.525, 13.32], [5.372, 9.758, 19.905], [0.524, 10.164, 14.204], [4.964, 8.238, 16.072], [1.501, 9.408, 19.942], [8.949, 6.548, 18.823], [1.735, 9.211, 22.109], [10.483, 8.099, 21.822], [6.98, 0.124, 21.626], [1.731, 0.082, 23.579], [5.235, 3.962, 22.109], [3.481, 5.37, 21.624], [5.366, 2.908, 17.741], [1.699, 3.941, 19.952], [6.985, 6.624, 23.211], [6.979, 5.373, 21.624], [7.207, 10.148, 19.303], [10.204, 2.511, 18.629], [2.537, 1.358, 19.405], [5.235, 0.082, 23.581], [7.016, 4.436, 12.744], [6.986, 8.098, 21.822], [5.174, 3.669, 20.037], [10.472, 5.374, 21.625], [4.523, 6.782, 17.523], [10.505, 4.937, 19.334], [10.484, 2.849, 21.822], [3.485, 1.375, 23.209], [10.384, 8.278, 18.903], [5.234, 5.331, 23.58], [7.051, 9.754, 14.631], [2.634, 7.558, 16.691], [0.955, 6.728, 19.471], [3.474, 9.26, 15.767], [7.223, 6.808, 20.279], [6.087, 3.66, 16.221], [2.034, 8.626, 14.422], [10.383, 6.017, 14.829], [2.153, 8.122, 12.384], [5.631, 5.454, 16.321], [4.47, -0.094, 14.558], [10.483, 2.964, 14.17], [10.521, 7.904, 16.928], [10.629, 2.34, 15.995], [1.167, 6.374, 16.233], [9.675, 8.42, 14.046], [5.168, -0.02, 10.584], [3.521, 5.212, 18.282], [0.596, 5.084, 17.384], [1.897, 0.51, 15.442], [2.868, 6.38, 19.864], [2.619, 2.663, 17.085], [7.672, 2.515, 16.184]]}, "run_times": ["melt and quench of 2 cells with the learned potential PET-MAD, 64 runs (164 atoms): 1,994 to 6,087 s each on 4 vCPUs (AMD EPYC, Intel Xeon).", "r²SCAN relaxation, 128 runs (164 atoms): 133 to 857 s each on 16 vCPUs (AMD EPYC, Intel Xeon).", "HSE06 single point, 4 runs (164 atoms): 592 to 781 s each on 16 vCPUs (AMD EPYC, Intel Xeon)."]}